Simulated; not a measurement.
{"formula": "LiHf(CO3)(PO4)", "space_group": "Pmn2_1", "property": "band gap", "method": {"name": "HSE06, without phonons or spin–orbit coupling, but for the values that name the coupling", "program": "dft"}, "notes": ["The change that spin–orbit coupling makes to the gap is from HSE06 made self-consistent with it."], "structure": {"cell": {"a": 5.62, "b": 9.844, "c": 6.587}, "sites": [["Li", "2a", 0, 0.0948, 0], ["Hf", "2a", 0, 0.6539, 0.4175], ["C", "2a", 0, 0.9121, 0.3491], ["P", "2a", 0, 0.5629, 0.9164], ["O", "2a", 0, 0.0232, 0.2647], ["O", "2a", 0, 0.6515, 0.1051], ["O", "2a", 0, 0.6528, 0.7277], ["O", "4b", 0.1944, 0.843, 0.3963], ["O", "4b", 0.2197, 0.4704, 0.9156]], "relaxed_in": "r²SCAN", "starting_structure": "a calculated one from the Alexandria database"}, "values": {"band_gap_eV": 7.04, "gap_type": "direct", "valence_top_at": "Γ", "conduction_bottom_at": "Γ", "least_direct_gap_eV": 7.04, "band_gap_with_spin_orbit_eV": 7.0, "least_direct_gap_with_spin_orbit_eV": 7.0}, "ground_state": {"method": "r²SCAN", "program": "dft", "energy_above_hull_meV_per_atom": 56, "band_gap_eV": 5.75, "band_gap_with_spin_orbit_eV": 5.67, "magnetic_order": "none"}, "notes_on_the_results": {"on_the_method": {"known_error": "In our tests on 19 crystals other than halides to which it gave over 6 eV, HSE06 missed the measured gap, mostly an edge of absorption, by 0.65 eV on average, and was usually too narrow."}}, "run_times": {"this_property": ["HSE06 single point with band energies, 2 runs (22 atoms): 14 s (12 k-points, bands at 1 k-point) and 35 s (18 k-points, bands at 9 k-points) on 16 vCPUs (Intel Xeon).", "HSE06+SOC single point with band energies (22 atoms, 12 k-points, bands at 1 k-point): 77 s on 32 vCPUs (Intel Xeon).", "Together these used 54 vCPU-minutes."]}}